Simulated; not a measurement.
{"formula": "CuSeO4", "space_group": "C2/c", "property": "magnetic ground state among collinear orders", "method": {"name": "r²SCAN", "program": "dft", "known_error": "On insulators without a U in our tests, it told rightly whether a magnet has a net moment or is an antiferromagnet in 124 of 135, missed measured ordered moments by 0.4 μB on average, and gave an order to 9 of 22 that really have none. Its competing phases and elements may have used any of our builds. Put on one zero, their energies agreed within 0.13 meV per atom in nine of ten, but about one magnetic run in fifty ended in another state."}, "notes": ["The moments are spins alone, and a site's is that within a sphere whose radius is about 0.4 of its atom's shortest bond.", "A label such as O1 counts that element's sites, in the structure's order.", "r²SCAN binds monovalent Cu in oxides too weakly against divalent Cu and the metal, by about 0.1 eV for each Cu atom in our test against measurement. So it makes Cu₂O unstable against CuO and Cu, though the real one is stable."], "caution": "Some of these results are doubtful; see the notes after them.", "values": {"magnetic_order": "ferromagnetic", "kind_of_order_is_decided_in_this_method": true, "net_moment_μB_per_formula_unit": 1.0, "magnetisation_T": 0.14, "site_moments_μB": {"Cu": 0.69, "O1": 0.07, "O2": 0.06}, "list_of_orders": [{"order": "parallel spins", "energy_meV_per_magnetic_atom": 0}, {"order": "spins opposed in none of the Cu–Cu pairs at 4.78 Å, half at 4.87 Å and half at 5.19 Å", "energy_meV_per_magnetic_atom": 1.2}, {"order": "spins opposed in half of the Cu–Cu pairs at 4.78 Å, none at 4.87 Å and half at 5.19 Å", "energy_meV_per_magnetic_atom": 2.2}, {"order": "spins opposed in none of the Cu–Cu pairs at 4.78 Å, all at 4.87 Å and all at 5.19 Å", "energy_meV_per_magnetic_atom": 2.5}, {"order": "spins opposed in all of the Cu–Cu pairs at 4.78 Å, none at 4.87 Å and all at 5.19 Å", "energy_meV_per_magnetic_atom": 4.7}]}, "measured": ["Measured on CuSeO4 (Pnma): ordered moment 0.9 μB (for Cu, 7.2 K).", "Measured on CuO4Se (Pnma): ordered moment 0.9 μB (for Cu, give or take 0.1, at 7.2 K, by neutron diffraction, on a powder)."], "structure": {"cell": {"a": 7.896, "b": 5.691, "c": 7.679, "beta": 96.35}, "sites": [["Cu", "4c", 0.25, 0.25, 0], ["Se", "4e", 0, 0.0754, 0.25], ["O", "8f", 0.0242, 0.2397, 0.0768], ["O", "8f", 0.1766, 0.0816, 0.787]], "relaxed_in": "r²SCAN", "starting_structure": "a calculated one from the Alexandria database"}, "ground_state": {"method": "r²SCAN", "program": "dft", "energy_above_hull_meV_per_atom": 7}, "notes_on_the_results": {"notes": ["By their coarse meshes of k-points, the list's energies can be several meV off.", "The crystal lies 7 meV per atom above another structure of this formula, one from the Materials Project in space group Pnma.", "This is the lowest state found from ten collinear starts. The list's distances and energies, per Cu, are from rougher runs with fewer k-points, on the structure relaxed from parallel spins. With the full k-points, and relaxed only where that promised a gain, the best other state of short period (spins opposed in none of the pairs at 4.78 Å, all at 4.87 Å and all at 5.19 Å) lies 2.5 meV per Cu higher. An order that turns over less often, as with two layers up and two down, or unevenly, as with one spin in four, lies closer to parallel spins, at +1.2 meV per Cu with the full k-points, but isn't counted as the best other state. At least one more order whose period is longer than the shortest in its direction lies closer too, and isn't counted either. The list leaves out further states, from +2.6 up.", "Without a U, the gap in r²SCAN of a compound with moments on an open d shell can be several times too narrow."]}}